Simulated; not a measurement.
{"formula": "TiAl3", "space_group": "I4/mmm", "property": "dilute substitutional solute", "of": {"solute": "Te"}, "method": {"name": "r²SCAN supercell, relaxed in a fixed cell and corrected for its strain", "program": "dft", "known_error": "In pure non-magnetic metals, plain r²SCAN missed 22 measured heats of solution by 0.13 eV on average and up to 0.5, 32 changes of volume by 0.6 Å³ and up to 3.8, with transition metals' the worst, and 18 bindings with a vacancy by 0.07 eV and up to 0.2, and all three heats at saturation were 0.3 to 0.7 eV too high; no compound was checked."}, "notes": ["One atom of Te took the place of one of Al or Ti in a supercell of 80 atoms that repeats every 8.6 Å, and the atoms were relaxed in the fixed cell. Each of seven unlike sites was calculated.", "An element's sites are numbered in the order in which the structure lists them."], "structure": {"cell": {"a": 3.853, "c": 33.607}, "sites": [["Ti", "4e", 0, 0, 0.0583], ["Ti", "4e", 0, 0, 0.3135], ["Al", "4c", 0, 0.5, 0], ["Al", "4d", 0, 0.5, 0.25], ["Al", "4e", 0, 0, 0.1873], ["Al", "4e", 0, 0, 0.4377], ["Al", "8g", 0, 0.5, 0.1236]], "relaxed_in": "r²SCAN", "starting_structure": "a calculated one from the Materials Cloud three-dimensional crystals database, as copied in the data set Massive Atomic Diversity"}, "values": {"replaces": "Al", "site": ["Al", "4d", 0, 0.5, 0.25], "heat_of_solution_from_its_element_eV": 0.54, "chemical_potential_of_the_replaced_atom_for_that_heat_from_its_element_eV": -0.34, "heat_of_solution_at_saturation_eV": 1.4, "change_of_volume_Å3_per_solute_atom": 7.2}, "ground_state": {"method": "r²SCAN", "program": "dft", "energy_above_hull_meV_per_atom": 0, "magnetic_order": "none"}, "notes_on_the_results": {"notes": ["Its heat of solution on Al2 is 0.54 eV, counted from trigonal Te (space group P3_121). That is for the growth of the host that favours the solute most, with a chemical potential, counted from the element at 0 K, of −0.34 eV for Al, in equilibrium with solid TiAl₂ from the Materials Project. The heat would be 0.83 eV on Al5, 1.11 eV on Al3, 1.64 eV on Al4, 1.68 eV on Al1, 2.50 eV on Ti1 and 2.93 eV on Ti2, in the growth that favours each. So those differences needn't be site preferences. The Te prefers the site of Al2 to that of Ti1 by 2.99 eV where the host is grown poorest in Al, and the site of Al2 to that of Ti1 by 1.62 eV where it is poorest in Ti. At saturation the heat on Al2 is 1.40 eV, with chemical potentials, counted from the elements at 0 K, of −0.77 eV for Te and −0.25 eV for Al, in equilibrium with solid Al₂Te₃ from the Materials Project and solid Ti₅Te₈ from the Materials Project. The higher the heat at saturation, the less dissolves.", "With the Te on Al2, relaxing moves the nearest atoms: 8 Al by 0.15 Å outwards on average; 4 Ti by 0.03 Å inwards. The Te stays on the site, and as nearest neighbours has 4 Ti at 2.85 Å and 8 Al at 2.85 to 3.03 Å. By the cell's stress and the host's bulk modulus, each atom of Te would swell the crystal by 7.2 Å³, or 46% of a mean atom's volume. This state has no moments, and no run started with one on the solute.", "On Al5 the Te would change the volume by +7.9 Å³, and has 4 Ti at 2.82 to 2.90 Å and 8 Al at 2.86 to 3.04 Å. On Al3 it would change the volume by +7.9 Å³, and has 4 Ti at 2.71 Å and 8 Al at 2.97 Å. On Al4 it would change the volume by +8.9 Å³, and has 4 Ti at 2.73 Å and 8 Al at 2.89 to 2.99 Å. On Al1 it would change the volume by +9.1 Å³, and has 4 Ti at 2.77 Å and 8 Al at 2.83 to 3.00 Å. On Ti1 it would change the volume by +16.7 Å³, ends 0.61 Å off the site, and has 12 Al at 2.71 to 3.22 Å.", "No site between the atoms was calculated. Each cell was relaxed again after the Te had been pushed 0.3 Å off its place, so that no symmetry could hold it. That lowered the cell's energy by 0.06 eV for the lone Te on Ti2, and the results above are for that form. A lower form may still have been missed. Zero-point motion and the entropy of vibrations are left out."]}, "run_times": {"this_property": ["Choice of a supercell: 3 s on 16 vCPUs (AMD EPYC).", "r²SCAN single point, 19 runs: from 40 s (16 atoms, 700 k-points) to 5.2 min (80 atoms, 140 k-points) on 16 vCPUs (AMD EPYC), summing to 50 min.", "r²SCAN relaxation in a fixed cell, 22 runs (80 atoms, 18 k-points): from 41 s (5 steps) to 2.0 min (9 steps) on 16 vCPUs (AMD EPYC), summing to 27 min.", "Together these used 20 vCPU-hours.", "Its runs, timed or not, include those on the perfect crystal, but not any shared ones behind its elements' energies and its competing phases."]}}